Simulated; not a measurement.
{"formula": "CsYZnSe3", "space_group": "Cmcm", "property": "relaxed structure and ground state", "method": {"name": "r²SCAN", "program": "dft", "in_general": "The crystal is relaxed with density functional theory in a plane-wave PAW code, using r²SCAN, a meta-GGA functional, with spin. DFT starts from a learned potential's guess (PET-MAD or PET-OMat) where that lies near the starting structure, and from the starting structure too where the guess goes far. A few collinear magnetic orders are tried wherever a moment survives, and the relaxation keeps the starting symmetry unless such an order lowers it. All this is at 0 K, for perfectly ordered crystals, without zero-point energy, spin–orbit coupling, a Hubbard U or long-range dispersion forces."}, "values": {"volume_Å3_per_atom": 30.54, "density_g_per_cm3": 4.75, "formation_energy_eV_per_atom": -1.666, "cohesive_energy_eV_per_atom": 3.98, "band_gap_eV": 2.64, "least_direct_gap_eV": 2.64, "magnetic_order": "none"}, "structure": {"cell": {"a": 4.156, "b": 16.064, "c": 10.977}, "sites": [["Cs", "4c", 0, 0.2582, 0.25], ["Y", "4a", 0, 0, 0], ["Zn", "4c", 0, 0.5391, 0.25], ["Se", "4c", 0, 0.9461, 0.25], ["Se", "8f", 0, 0.3834, 0.56]], "relaxed_in": "r²SCAN", "starting_structure": "a measured one from the Crystallography Open Database", "before_relaxation": {"space_group": "Cmcm", "cell": {"a": 4.141, "b": 15.814, "c": 10.928}, "sites": [["Cs", "4c", 0, 0.259, 0.25], ["Y", "4a", 0, 0, 0], ["Zn", "4c", 0, 0.5406, 0.25], ["Se", "4c", 0, 0.9456, 0.25], ["Se", "8f", 0, 0.3813, 0.5578]]}}, "measured": ["Measured at 153 K: a = 4.141 Å, b = 15.814 Å and c = 10.928 Å (Mitchell et al., Inorganic Chemistry, 2002; COD 4317677). The relaxed volume is 2.4% larger. In the measured cell, the relaxed fractional coordinates put every atom within 0.05 Å of its measured place."], "notes_on_the_results": {"notes": ["Relaxed CsYZnSe₃: space group Cmcm, 12 atoms in the primitive cell, 30.54 Å³ per atom, 4.75 g/cm³", "Neighbours: Cs has 8 Se (2 at 3.67, 4 at 3.72 and 2 at 3.95 Å). Y has 6 Se (4 at 2.87 and 2 at 2.88 Å) [YSe₆ octahedron]. Zn has 4 Se (2 at 2.43 and 2 at 2.56 Å) [ZnSe₄ tetrahedron, angles 107 to 118°]. Se1 has 2 Zn at 2.56 Å (109° apart), 2 Y at 2.88 Å and 2 Cs at 3.67 Å. Se2 has 1 Zn at 2.43 Å, 2 Y at 2.87 Å and 3 Cs (2 at 3.72 and 1 at 3.95 Å). The shortest Y–Zn distance is 3.50 Å.", "Formation energy: −1.666 eV per atom, from bcc Cs (space group Im-3m), hcp Y (space group P6_3/mmc, ferromagnetic in r²SCAN, unlike the real metal; the moments lower it by about 40 meV per atom), hcp Zn (space group P6_3/mmc) and trigonal Se (space group P3_121).", "Magnetism: no moments survive from a start with parallel spins.", "Band gap (r²SCAN): 2.64 eV, direct, at Γ. The conduction bands are as low at the zone-boundary point k = (0, 1, 0), to within 0.01 eV. Here k is in the reciprocal axes of the conventional cell."]}, "run_times": {"this_calculation": ["r²SCAN single point, 2 runs (12 atoms): 15 s (48 k-points, spin-polarised) and 20 s (120 k-points) on 4 vCPUs.", "r²SCAN relaxation (12 atoms, 48 k-points, 4 steps): 10 s on 4 vCPUs (AMD EPYC).", "r²SCAN single point with band energies (12 atoms, 48 k-points, bands at 49 k-points): 6 s on 16 vCPUs (AMD EPYC).", "r²SCAN single point with band energies (12 atoms, 48 k-points, bands at 8 k-points): 15 s on 4 vCPUs (Intel Xeon).", "Together these used 5.6 vCPU-minutes."]}}